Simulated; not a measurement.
{"formula": "Tl2AgCuBr5", "space_group": "Cmc2_1", "property": "Bader charges", "method": {"name": "r²SCAN+U+rVV10 (U = 3 eV on Cu), with Bader's analysis of the density", "program": "our DFT code", "known_error": "In our tests on over 100 crystals, our DFT code's and VASP's mean charges of an element differed by 0.01 e in the median, and by about 0.3 e at most, in perchlorates, where our DFT code's match a calculation with all the electrons."}, "notes": ["A Bader charge is not an oxidation state: in a salt it's usually smaller, and in an alloy it also counts how the atoms share the space.", "Our own script averages the atoms' charges, and gives any maximum of the density on a bond between two like atoms of a non-metal or metalloid to those atoms.", "Electrons between the atoms, as in an electride, count as an atom's unless the density has a maximum there.", "The values leave out spin–orbit coupling.", "The remaining notes are on the crystal's structure and ground state.", "r²SCAN+U+rVV10 can choose the wrong magnetic order, or give one to a crystal that really has none."], "caution": "The crystal's structure or ground state is in some doubt; see the notes after the results.", "structure": {"cell": {"a": 4.027, "b": 18.831, "c": 13.098}, "sites": [["Tl", "4a", 0, 0.1327, 0], ["Tl", "4a", 0, 0.1159, 0.3699], ["Ag", "4a", 0, 0.2056, 0.702], ["Cu", "4a", 0, 0.4428, 0.1218], ["Br", "4a", 0, 0.0409, 0.7204], ["Br", "4a", 0, 0.2935, 0.3454], ["Br", "4a", 0, 0.3154, 0.0575], ["Br", "4a", 0, 0.3549, 0.6864], ["Br", "4a", 0, 0.5052, 0.9602]], "relaxed_in": "r²SCAN+U+rVV10 (U = 3 eV on Cu)", "starting_structure": "a calculated one from the Alexandria database"}, "values": {"mean_charges_e": {"Tl": 0.73, "Ag": 0.57, "Cu": 0.61, "Br": -0.53}, "mean_basin_volumes_Å3": {"Tl": 28.0, "Ag": 19.1, "Cu": 14.5, "Br": 31.7}}, "ground_state": {"method": "r²SCAN+U+rVV10", "program": "our DFT code", "energy_above_hull_meV_per_atom": 26, "magnetic_order": "ferromagnetic", "kind_of_order_is_decided_in_this_method": false}, "notes_on_the_results": {"notes": ["The remaining notes are on the crystal's structure and ground state.", "The crystal's relaxation moved far from the starting structure.", "The magnetic order is undecided, since the lowest states are too close to rank with confidence.", "The crystal comes out as a metal with its U, which suits insulators: a U favours moments, and an order of charges or orbitals that would open a gap can be missed."]}, "run_times": {"this_property": ["Our DFT code, r²SCAN+U+rVV10 single point with Bader charges (18 atoms, 180 k-points, spin-polarised): 3.6 min on 16 vCPUs (Intel Xeon)."]}}